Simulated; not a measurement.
{"defect": "C in place of O", "place": "1.3 Å from the electrode's outer plane at interface 1", "stack": "monoclinic HfO₂(001) between TaC(001) electrodes", "series": ["C in place of O, in a stack of monoclinic HfO₂(001) between TaC(001) electrodes, by its depth", "Impurities in place of O at interface 1, in a stack of monoclinic HfO₂(001) between TaC(001) electrodes, by the element", "C in place of O at the interface, for monoclinic HfO₂ between electrodes, by the electrode"], "model": "The clean cell has 310 atoms and an area of 132 Å², with sides of 11.5 and 11.6 Å. It repeats the electrode and the oxide with no vacuum, so it's a shorted capacitor with two interfaces, whose outer planes of metal are 19.3 Å apart. The electrode is 5 atomic planes of rock-salt TaC(001). It's strained by +1.8% and +0.5% in the plane, to fit the oxide, which has r²SCAN's lattice. The oxide has its exact formula, with no further oxygen for the electrode. From interface 1 to 2, its planes of 10 cations have 13, 17, 20, 20, 20, 18 and 12 O atoms before, between and after them. The electrode has drawn O outwards, so that the oxide's outer layers are rebuilt and have O vacancies of their own. The learned potential PET-MAD annealed its faces from 2200 K, with springs that kept the electrode whole and the layers from mixing. r²SCAN took the lowest of 2 such stacks, tried 14 local disturbances on it (none of the last round lowered it by over 0.06 eV), and relaxed its atoms and period. It is one model, and a real interface has many structures. ", "method": "Plane-wave PAW DFT, with waves that fade out about a cutoff of 510 eV and end at 561, a shifted 2×2×1 k-mesh and 0.2 eV of Gaussian smearing, extrapolated to none. The meta-GGA r²SCAN relaxed all the atoms. The screened hybrid HSE06, the meta-GGA LAK and the GGA PBEsol are single points on its structures. Each functional's last run had a search for lower electronic states, and a free spin unless a note says otherwise. A hybrid gives the oxide the widest gap of these, and is the least suited to the metal. The learned potential PET-MAD relaxed 28 starts at this site. r²SCAN relaxed 3 of the resulting forms. Before r²SCAN's lowest form was chosen, another learned potential relaxed 64 distortions of the best so far, and r²SCAN relaxed 3 of the new forms that it gave. The lattice is the clean stack's. Every formation energy includes r²SCAN's step to a 4×4×1 mesh, which is −0.00 eV. The oxide's band edges are its bulk's in the same functional, lined up by the potential at its inner atoms. The cell is neutral, so any charge on the defect comes from the electrodes, whose Fermi level sets it. Every value is for this cell's 7.5 × 10¹³ defects per cm², with no correction to a lone defect. Inside the oxide that density favours smaller charges, lowers a positive defect's levels and raises a negative one's. No value has vibrations or temperature.", "known_errors": "Against 10 measured barriers for electrons, in stacks with stoichiometric interfaces, HSE06 was 1.34 eV off on average (42% of their size), mostly too low. That failed our check, as it did no better between like cases than predicting no change. Against 8 measured barriers for electrons, in stacks with oxidised interfaces, HSE06 was 0.80 eV off on average (25% of their size), mostly too low. That failed our check, as it did no better between like cases than predicting no change. A defect's shift of the barrier had the measured sign in 9 of 9 cases in HSE06, as a median over sites, though 7 of those medians were under 0.1 eV. No formation energy or size of a shift was checked. Where this model's barriers differ from a real gate's, a defect inside the oxide can take another charge there, and its energy differs by about its charge times that. In r²SCAN, doubling the cell's area (at one k-point) lowered the formation energies of charged defects inside the oxide by 0.07 to 0.21 eV in HfO₂ (four cases, averaging 3.5% of their mean size) and by 0.4 to 0.5 eV in SiO₂ (three, 23%). It moved two in amorphous Al₂O₃ by −0.1 and +0.7 eV, the second of which had rebuilt the small cell's glass, and two at an interface by up to 0.06 eV. A harder search, from other random starts, agreed within 0.02 eV in 22 of 23 sampled cases, and lowered one O vacancy in a glass by 1.4 eV (23%). Both used only PET-MAD. Further starts from another learned potential lowered 5 of 50 cases by over 0.1 eV, by a median of 0.4 eV (19%) and up to 4.8, and the method says whether this case had those. No search annealed, so a lower form can still be missed, above all in a glass.", "notes": ["The barrier's shift is this form's, and not the defect's in general. In r²SCAN another form is 0.07 eV higher, and at this cell's density shifts it by +0.51 eV instead of +0.04."], "conventions": "A formation energy exchanges atoms with graphite and O₂ molecules. A solid element has its r²SCAN structure and no spin. Edges and peaks count from the Fermi level, and the near atoms' places from the defect, with z rising through the oxide from interface 1 to 2. The barrier runs from the Fermi level to the oxide's conduction edge. The bands' shift fades towards a far electrode because the two are shorted. The barrier's shift follows that of the bands back to the nearer interface, and a positive one raises the electrode's effective work function. A peak is one in the density of Kohn–Sham states on the oxide's atoms near the defect, between −5 and +2.8 eV, and isn't a charge transition level. An orbital of both spins that lay wholly on those atoms would count as two states.", "the_site_in_the_clean_stack_in_r²SCAN": [{"atom": "O133", "bonds_angstrom": ["Hf 1.93", "Hf 2.08", "Ta 2.18"], "bader_charge": -1.3}], "agreement_of_the_functionals": {"formation_energy": "the same sign in all, with a spread of 0.40 eV, or 7% of its mean size", "shift_of_the_barrier": "the same sign in all, with a spread of 0.03 eV"}, "relaxed_structure": {"r²SCAN": {"bonds_angstrom": {"C311": {"C112": 1.39, "Hf142": 2.02, "Ta123": 2.33, "Ta116": 2.36}}, "new_bonds_between_host_atoms_angstrom": {"O157–Hf172": 2.24}, "broken_bonds_angstrom": {"C111–Hf142": 3.01, "Ta116–O157": 3.78}, "largest_move_of_a_host_atom_angstrom": {"within 5 Å": 1.26, "beyond": 0.26}, "near_atoms_angstrom": {"C311": [0.0, 0.0, 0.0], "C112": [-0.57, 0.41, -1.2], "Hf142": [1.13, -0.65, 1.55], "Ta123": [-0.06, -1.9, -1.36], "Ta116": [1.73, 0.82, -1.38], "C111": [2.11, -1.41, -1.2], "O138": [-1.06, 2.53, 0.78], "O154": [-2.83, -0.09, 0.99], "O157": [1.47, 1.23, 2.37], "Ta117": [-0.95, 2.79, -1.32], "Ta124": [-2.96, -0.1, -1.32], "O163": [-0.16, -0.89, 3.23], "C120": [-2.33, -2.22, -1.16], "Hf148": [0.85, 3.0, 1.46], "C106": [1.17, 3.03, -1.19], "Ta94": [-0.6, 0.44, -3.42], "Hf149": [-2.63, -2.2, 1.01]}}}, "other_minima_without_the_electronic_search": {"r²SCAN": [{"eV_higher": 0.07, "bonded_to": "five Ta and one C"}, {"eV_higher": 0.43, "bonded_to": "two Ta, one C and one Hf"}]}, "electrons": {"HSE06": {"those_edges_as_the_layer_of_defects_shifts_them_eV": {"valence": -4.79, "conduction": 0.89}, "peaks_that_it_adds_in_that_gap": [{"eV": -1.93, "state": "filled", "states_on_the_near_atoms": 0.4, "mostly_on": ["C311", "Hf142"]}], "bader_electrons_gained_by_the_electrode": -0.13, "bader_charges": {"C311": -1.2, "C112": -1.32, "Hf142": 2.39, "Ta123": 1.91, "Ta116": 1.87}, "their_changes_from_the_clean_stack": {"C112": 0.53, "Hf142": -0.2, "Ta123": -0.15, "Ta116": -0.13}, "spin_on_the_near_atoms_muB": 0.0, "shift_of_the_oxide's_bands_eV_by_distance_from_that_interface": {"5 Å": 0.04, "7 Å": 0.06, "10 Å": 0.06, "13 Å": 0.05, "15 Å": 0.05}}, "LAK": {"those_edges_as_the_layer_of_defects_shifts_them_eV": {"valence": -4.15, "conduction": 0.65}, "peaks_that_it_adds_in_that_gap": [{"eV": -1.73, "state": "filled", "states_on_the_near_atoms": 0.4, "mostly_on": ["C311", "Hf142"]}], "bader_electrons_gained_by_the_electrode": -0.18, "bader_charges": {"C311": -1.25, "C112": -1.4, "Hf142": 2.39, "Ta123": 2.05, "Ta116": 2.02}, "their_changes_from_the_clean_stack": {"C112": 0.57, "Hf142": -0.2, "Ta123": -0.15, "Ta116": -0.11}, "spin_on_the_near_atoms_muB": 0.0, "shift_of_the_oxide's_bands_eV_by_distance_from_that_interface": {"5 Å": 0.02, "7 Å": 0.04, "10 Å": 0.05, "13 Å": 0.05, "15 Å": 0.04}}, "r²SCAN": {"those_edges_as_the_layer_of_defects_shifts_them_eV": {"valence": -3.99, "conduction": 0.6}, "peaks_that_it_adds_in_that_gap": [{"eV": -1.66, "state": "filled", "states_on_the_near_atoms": 0.4, "mostly_on": ["C311", "Hf142"]}], "bader_electrons_gained_by_the_electrode": -0.13, "bader_charges": {"C311": -1.18, "C112": -1.3, "Hf142": 2.35, "Ta123": 1.89, "Ta116": 1.86}, "their_changes_from_the_clean_stack": {"C112": 0.52, "Hf142": -0.19, "Ta123": -0.15, "Ta116": -0.12}, "spin_on_the_near_atoms_muB": 0.0, "shift_of_the_oxide's_bands_eV_by_distance_from_that_interface": {"5 Å": 0.02, "7 Å": 0.04, "10 Å": 0.05, "13 Å": 0.04, "15 Å": 0.04}}, "PBEsol": {"those_edges_as_the_layer_of_defects_shifts_them_eV": {"valence": -3.51, "conduction": 0.46}, "peaks_that_it_adds_in_that_gap": [{"eV": -1.55, "state": "filled", "states_on_the_near_atoms": 0.5, "mostly_on": ["C311", "Hf142"]}], "bader_electrons_gained_by_the_electrode": -0.09, "bader_charges": {"C311": -1.09, "C112": -1.21, "Hf142": 2.23, "Ta123": 1.75, "Ta116": 1.72}, "their_changes_from_the_clean_stack": {"C112": 0.48, "Hf142": -0.19, "Ta123": -0.15, "Ta116": -0.12}, "spin_on_the_near_atoms_muB": 0.0, "shift_of_the_oxide's_bands_eV_by_distance_from_that_interface": {"5 Å": 0.01, "7 Å": 0.03, "10 Å": 0.04, "13 Å": 0.04, "15 Å": 0.03}}}, "run_times": ["search of the defect's forms with the learned potential PET-MAD (310 atoms): 515 s on 16 vCPUs (AMD EPYC).", "relaxation with r²SCAN, 8 runs (310 atoms): 148 to 1,947 s each on 32 vCPUs (AMD EPYC, AMD EPYC 9755, Intel Xeon).", "single point with r²SCAN, 3 runs (310 atoms): 524 to 3,696 s each on 32 vCPUs (AMD EPYC, AMD EPYC 9755, Intel Xeon).", "relaxations with a learned potential, and not DFT (310 atoms): 9 s on one shared H100.", "single point with r²SCAN (310 atoms): 27 s on one H100.", "single point with HSE06 (310 atoms): 305 s on one H200.", "single point with HSE06 (310 atoms): 397 s on one H100.", "single point with LAK, 2 runs (310 atoms): 1,358 to 4,491 s each on 32 vCPUs (AMD EPYC, AMD EPYC 9755).", "single point with PBEsol, 2 runs (310 atoms): 994 to 2,614 s each on 32 vCPUs (AMD EPYC, AMD EPYC 9755)."]}